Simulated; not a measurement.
{"formula": "ThTe3", "space_group": "P2_1/m", "property": "spin–orbit splittings at the band edges", "method": {"name": "r²SCAN with spin–orbit coupling", "program": "dft", "known_error": "In our tests on 11 semiconductors with no atom heavier than tellurium, r²SCAN's split-off energies were typically 5% under the measured ones (in Carrier and Wei, arXiv:cond-mat/0403409), while its gaps are usually too narrow, and its spin splittings have had only one test against measurement (Sakano et al., arXiv:1205.3005)."}, "notes": ["The bands, and so the gap, were made self-consistent with spin–orbit coupling, with no atom moved.", "The crystal has an inversion, which with time reversal keeps every level twofold, so no band's spins are split.", "Coordinates of k are in the reciprocal axes of the conventional cell.", "The remaining notes are on the crystal's structure and ground state.", "Without spin–orbit coupling, a narrow gap in r²SCAN+rVV10 of a compound of Sb, Te, Hg or Tl can be too wide as well as too narrow.", "With spin–orbit coupling a gap in r²SCAN+rVV10 is usually too narrow, so it needn't be nearer the real one than the gap without."], "structure": {"cell": {"a": 6.216, "b": 4.414, "c": 10.506, "beta": 97.71}, "sites": [["Th", "2e", 0.2148, 0.25, 0.341], ["Te", "2e", 0.0549, 0.25, 0.8314], ["Te", "2e", 0.6137, 0.25, 0.8437], ["Te", "2e", 0.7351, 0.25, 0.4367]], "relaxed_in": "r²SCAN+rVV10", "starting_structure": "a calculated one from the Materials Project"}, "values": {"r²SCAN_gap_without_the_coupling_eV": 0.68, "r²SCAN_gap_with_the_coupling_eV": 0.52, "valence_top_at": "near k = (0.29, 0, −0.08)", "conduction_bottom_at": "zone-boundary point k = (0.5, 0, 0)", "valence_spin_splitting_meV": 0, "valence_spin_splitting_coefficient_α_eV_Å": 0, "conduction_spin_splitting_meV": 0, "conduction_spin_splitting_coefficient_α_eV_Å": 0}, "ground_state": {"method": "r²SCAN+rVV10", "program": "dft", "energy_above_hull_meV_per_atom": 0, "magnetic_order": "none"}, "notes_on_the_results": {"notes": ["Without the coupling, neither edge is a threefold level that lies clear of the other bands, so no split-off energy is given."]}, "run_times": {"this_property": ["r²SCAN single point, 2 runs (8 atoms): 9 s (36 k-points) and 17 s (144 k-points) on 4 vCPUs (AMD EPYC).", "r²SCAN single point with band energies (8 atoms, 80 k-points, bands at 150 k-points): 17 s on 16 vCPUs (AMD EPYC).", "r²SCAN single point with band energies (8 atoms, 80 k-points, bands at 56 k-points): 18 s on 4 vCPUs (AMD EPYC).", "r²SCAN+SOC single point with band energies (8 atoms, 60 k-points, with a search for the band edges over many further k-points): 21 s on 16 vCPUs (AMD EPYC).", "Together these used 13 vCPU-minutes."]}}